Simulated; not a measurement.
{"material": "amorphous Ta₂O₅", "defect": "interstitial C", "method": "These results are calculated by density functional theory, in the hybrid HSE06 unless a key names another functional. The film is modelled by 6 periodic cells, with no surface, which were chosen from 8 for a low energy and a wide gap. First the learned potential PET-MAD-S 1.6 quenched them from the melt at about 70 K/ps, with springs to keep hot anions from pairing. r²SCAN then aged each by keeping whichever of over 100 local disturbances lowered it, and r²SCAN+rVV10 relaxed it to zero stress. Plain r²SCAN then relaxed its atoms once more. Each site is a random hollow of a cell. The film only relaxes about the defect, and isn't melted or annealed with it, so an impurity that was there during growth may be bonded otherwise. The search can move the defect by a bond or more, and to another place at each charge. Our plane-wave PAW DFT code relaxed each charge at fixed volume and spin, first in r²SCAN (500 eV) from distorted starts and from the neighbouring charges' structures, and then in HSE06 (450 eV) from the best of those, at Γ. Spin–orbit coupling and zero-point motion are left out. Charged cells have Kumagai and Oba's correction, and vertical levels that of Gake et al., both in our own code, with the film's dielectric constants from perturbation theory in r²SCAN, at Γ in one to three of its cells.", "known_error": "In our tests, mostly on vacancies, H and main-group guests in oxides and nitrides, a site's thermodynamic level in HSE06 moved by 0.05 eV in VASP at the same structures (root mean square), by 0.2 in a cell four times as large, and by 0.2 with 60% more starts, which moved a mean of six sites by 0.1. Most hardly moved, and a few by 1 eV or more. Those starts moved HSE06's vertical levels by 0.4 eV, and formation energies in both HSE06 and r²SCAN by 0.2, apart from two sites in Si₃N₄. Where we compared them, HSE06's gaps of such cells lay from about 1.5 eV under measured ones (SiO₂ and AlN) to about 1 over (Nb₂O₅), so whether a level near an edge is in a real film's gap isn't settled.", "check_against_measurements": "In HSE06, eleven vertical levels in amorphous oxides were 0.9 eV from measured absorption, photoemission and detrapping energies (root mean square), which misses our bar of 0.6, though an absorption also has the attraction that these leave out. The error in a change was 1.2 eV, against 2.1 for predicting none. HSE06's thermodynamic levels in two silicate glasses failed against redox potentials in melts: under 80% of pairs were in order, and changes were worse than predicting none. A melt compensates each charge and these cells don't, and the errors follow the defect's charge, by about 1 eV for each unit.", "definitions": "A level is the Fermi level at which two relaxed charges are equal in energy, whatever barrier lies between them. A vertical level keeps the atoms of its first charge, and has no attraction between electron and hole. Each method's edges are its own highest filled and lowest empty levels of the same cell with nothing added. They can be tail states, and they and the film's own traps can lie on the miscoordinated atoms that a fast quench leaves. U is the level at which a charge gains an electron less that at which it loses one. It is given only at sites where every carrier is on or beside the defect, and the spin on the C changes in both steps with no bond between anions made or broken, so its mean needn't be the difference of the mean levels. A carrier counts as spread if under about half of it lies in a sphere of 15 atoms' volume. So small a cell can't hold a shallow, hydrogen-like state. A state with no unpaired electron is spin-restricted. Each method has its own state of each charge, which is the lowest that it found, except that one with a spread carrier has to be 0.7 eV lower to count, and one with a carrier trapped elsewhere 0.5 eV. Charges that weren't tried can be lower, as the film itself can trap further carriers. A bond is any contact within 0.45 Å of the covalent radii's sum that no third atom bridges at over 80°. Formation energies have the Fermi level at the method's own valence edge, and exchange atoms with graphite. They leave out what the glass itself gained, where undoing the defect shows a gain. If the C held all the change, its formal valence would be the charge. An atom's spin or share is that in its Voronoi cell.", "charges_tried": ["+4", "+3", "+2", "+1", "0", "−1", "−2", "−3", "−4"], "site": "1 of 6", "place_angstrom": [9.63, 10.31, 2.27], "the_host_cells_atoms_by_number_of_bonds_in_r2scan": {"O": {"2": 53, "3": 22}, "Ta": {"5": 9, "6": 20, "7": 1}}, "structure_before_relaxing_made_from_the_r2scan_host": {"lattice_angstrom": [[11.413, -0.349, -0.217], [-0.349, 11.32, 0.13], [-0.217, 0.13, 11.125]], "positions_angstrom": {"O1": [8.39, 8.03, 9.64], "O2": [5.21, 3.06, 1.51], "O3": [7.69, 10.3, 8.72], "O4": [4.25, 1.83, 8.13], "O5": [6.27, 1.08, 4.28], "O6": [5.85, 6.81, 9.1], "O7": [4.13, 5.44, 6.31], "O8": [10.69, 1.02, 4.06], "O9": [8.63, 0.53, 6.04], "O10": [5.92, 9.08, 10.5], "O11": [3.2, 9.25, 10.87], "O12": [-0.06, 3.34, 7.17], "O13": [9.57, 10.36, 0.02], "O14": [6.86, 10.73, 1.04], "O15": [0.57, 10.47, 2.25], "O16": [1.5, 1.7, 1.94], "O17": [8.65, 8.27, 1.44], "O18": [6.28, 3.87, 9.94], "O19": [6.14, 5.51, 0.68], "O20": [3.11, 7.39, 8.04], "O21": [9.28, 5.94, 2.8], "O22": [1.87, -0.03, 10.65], "O23": [9.98, 3.54, 9.46], "O24": [7.25, 4.32, 3.04], "O25": [9.88, 3.52, 2.8], "O26": [8.43, 2.85, 4.96], "O27": [3.79, 1.83, 3.54], "O28": [4.26, 0.06, 5.82], "O29": [0.79, 9.4, 8.11], "O30": [2.76, 4.32, 2.14], "O31": [4.85, 0.27, 10.2], "O32": [7.99, 2.65, 7.74], "O33": [5.07, 8.6, 1.82], "O34": [8.62, 4.3, 0.26], "O35": [10.56, 4.83, 5.13], "O36": [10.38, 7.06, 7.51], "O37": [-0.1, 9.56, 10.89], "O38": [4.64, -0.11, 1.82], "O39": [7.36, 7.9, 7.12], "O40": [9.51, 7.58, 5.26], "O41": [2.03, 5.76, 4.74], "O42": [10.84, 8.05, 3.03], "O43": [1.51, 5.67, 7.2], "O44": [3.31, 2.27, -0.01], "O45": [3.38, 6.04, 10.67], "O46": [-0.06, 10.22, 5.11], "O47": [5.37, 9.81, 4.08], "O48": [7.79, 2.05, 1.37], "O49": [1.08, 4.5, 9.56], "O50": [0.58, 5.94, 2.25], "O51": [5.66, 3.14, 6.14], "O52": [4.26, 6.37, 3.05], "O53": [8.23, 5.36, 8.29], "O54": [10.3, 0.76, 1.53], "O55": [6.51, 0.71, 7.27], "O56": [1.75, 1.97, 8.68], "O57": [1.31, 8.18, 5.63], "O58": [0.87, 3.44, 4.14], "O59": [4.16, 7.89, 5.22], "O60": [0.0, 1.75, 10.65], "O61": [-0.08, 3.71, 1.16], "O62": [7.08, 7.5, 3.71], "O63": [2.76, 10.75, 8.67], "O64": [1.24, 7.51, 9.92], "O65": [10.34, 6.47, 0.13], "O66": [8.16, 1.45, 9.95], "O67": [2.15, 7.98, 2.87], "O68": [8.76, 9.84, 3.85], "O69": [7.89, 5.47, 5.55], "O70": [9.85, 9.88, 6.76], "O71": [5.2, 9.53, 7.87], "O72": [10.32, 0.97, 8.2], "O73": [2.59, 10.44, 4.03], "O74": [3.85, 4.58, 8.75], "O75": [2.52, 3.27, 6.22], "Ta76": [1.1, 9.34, 3.69], "Ta77": [3.37, 2.61, 1.91], "Ta78": [4.61, 0.02, 3.74], "Ta79": [1.64, 9.44, 9.86], "Ta80": [-0.04, 2.52, 2.77], "Ta81": [3.16, 1.22, 9.7], "Ta82": [8.88, 4.51, 4.22], "Ta83": [5.29, 7.96, 3.55], "Ta84": [5.01, 10.03, 0.52], "Ta85": [5.13, 5.49, 10.12], "Ta86": [-0.27, 8.85, 6.7], "Ta87": [9.63, 10.88, 5.09], "Ta88": [9.72, 8.22, -0.1], "Ta89": [4.08, 3.7, 7.03], "Ta90": [6.92, 3.82, 1.33], "Ta91": [2.92, 6.97, 6.23], "Ta92": [0.11, 2.85, 9.08], "Ta93": [0.8, 4.33, 5.88], "Ta94": [10.36, 4.92, 1.32], "Ta95": [4.39, 11.24, 7.65], "Ta96": [8.16, 3.8, 9.28], "Ta97": [2.38, 6.06, 2.94], "Ta98": [8.63, 6.63, 6.84], "Ta99": [8.56, 0.57, 0.56], "Ta100": [8.53, 0.69, 8.09], "Ta101": [6.61, 8.67, 8.83], "Ta102": [0.32, 0.05, 0.55], "Ta103": [9.0, 7.9, 3.32], "Ta104": [2.12, 6.02, 9.21], "Ta105": [7.01, 1.89, 5.72], "C106": [9.63, 10.31, 2.27]}}, "gap_in_hse06_ev": 4.85, "gap_in_r2scan_ev": 3.75, "levels": [{"charges": "+4/+3", "above_valence_edge_in_hse06_ev": 3.82, "below_conduction_edge_in_hse06_ev": 1.03, "above_valence_edge_in_r2scan_ev": 3.11, "notes_on_hse06": ["Here the spin changes on the atoms beside the C, and hardly on the C itself."]}, {"charges": "+3/+2", "above_valence_edge_in_hse06_ev": 2.33, "below_conduction_edge_in_hse06_ev": 2.52, "above_valence_edge_in_r2scan_ev": 1.39, "notes_on_hse06": ["Here the spin changes on the atoms beside the C, and hardly on the C itself."]}, {"charges": "+2/+1", "above_valence_edge_in_hse06_ev": 3.95, "below_conduction_edge_in_hse06_ev": 0.9, "above_valence_edge_in_r2scan_ev": 3.08}, {"charges": "+1/0", "above_valence_edge_in_hse06_ev": 3.18, "below_conduction_edge_in_hse06_ev": 1.68, "above_valence_edge_in_r2scan_ev": 2.36, "notes_on_hse06": ["Here neither charge is the lowest anywhere in the gap."]}, {"charges": "0/−1", "above_valence_edge_in_hse06_ev": 3.51, "below_conduction_edge_in_hse06_ev": 1.34, "above_valence_edge_in_r2scan_ev": 2.64}, {"charges": "−1/−2", "above_valence_edge_in_hse06_ev": 3.67, "below_conduction_edge_in_hse06_ev": 1.18, "above_valence_edge_in_r2scan_ev": 2.9}, {"charges": "−2/−3", "above_valence_edge_in_hse06_ev": 4.64, "below_conduction_edge_in_hse06_ev": 0.22, "above_valence_edge_in_r2scan_ev": 3.8, "notes_on_hse06": ["Here the spin changes on the atoms beside the C, and hardly on the C itself."]}, {"charges": "−3/−4", "above_valence_edge_in_hse06_ev": 4.48, "below_conduction_edge_in_hse06_ev": 0.37, "above_valence_edge_in_r2scan_ev": 3.63, "notes_on_hse06": ["Here the spin changes on the atoms beside the C, and hardly on the C itself."]}, {"charges": "+4/+2", "above_valence_edge_in_hse06_ev": 3.08, "below_conduction_edge_in_hse06_ev": 1.78, "above_valence_edge_in_r2scan_ev": 2.25}, {"charges": "+2/0", "above_valence_edge_in_hse06_ev": 3.56, "below_conduction_edge_in_hse06_ev": 1.29, "above_valence_edge_in_r2scan_ev": 2.72}, {"charges": "−2/−4", "above_valence_edge_in_hse06_ev": 4.56, "below_conduction_edge_in_hse06_ev": 0.29, "above_valence_edge_in_r2scan_ev": 3.72}, {"charges": "+2/−1", "above_valence_edge_in_hse06_ev": 3.55, "below_conduction_edge_in_hse06_ev": 1.31, "above_valence_edge_in_r2scan_ev": 2.69}], "vertical_levels": [{"from_charge": "+3", "to_charge": "+4", "above_valence_edge_in_hse06_ev": 2.69, "below_conduction_edge_in_hse06_ev": 2.16}, {"from_charge": "+2", "to_charge": "+3", "above_valence_edge_in_hse06_ev": -0.4, "below_conduction_edge_in_hse06_ev": 5.26, "notes_on_hse06": ["Here it lies within the valence band."]}, {"from_charge": "+1", "to_charge": "+2", "above_valence_edge_in_hse06_ev": 2.71, "below_conduction_edge_in_hse06_ev": 2.14}, {"from_charge": "0", "to_charge": "+1", "above_valence_edge_in_hse06_ev": 1.19, "below_conduction_edge_in_hse06_ev": 3.66}, {"from_charge": "0", "to_charge": "−1", "above_valence_edge_in_hse06_ev": 4.67, "below_conduction_edge_in_hse06_ev": 0.18}, {"from_charge": "−1", "to_charge": "0", "above_valence_edge_in_hse06_ev": 2.19, "below_conduction_edge_in_hse06_ev": 2.66}, {"from_charge": "−1", "to_charge": "−2", "above_valence_edge_in_hse06_ev": 4.78, "below_conduction_edge_in_hse06_ev": 0.08}, {"from_charge": "−2", "to_charge": "−1", "above_valence_edge_in_hse06_ev": 2.61, "below_conduction_edge_in_hse06_ev": 2.24}, {"from_charge": "−3", "to_charge": "−2", "above_valence_edge_in_hse06_ev": 3.83, "below_conduction_edge_in_hse06_ev": 1.02}, {"from_charge": "−4", "to_charge": "−3", "above_valence_edge_in_hse06_ev": 2.89, "below_conduction_edge_in_hse06_ev": 1.96}], "u_by_charge_in_hse06_ev": {"+1": -0.78, "0": 0.33, "−1": 0.16}, "states_in_hse06": [{"charge": "+4", "unpaired_electrons": 0, "lowest_of_the_charges_tried_at_fermi_levels": "below 3.08 eV", "formation_energy_in_r2scan_ev": -5.85, "correction_included_in_hse06_ev": 1.07, "bonds_of_the_added_C": "O at 1.26, O at 1.27, O at 1.29 Å", "unpaired_electrons_tried_in_either_method": [0], "starts": {"HSE06": 1, "r²SCAN": 13}, "largest_force_ev_per_angstrom": 0.031, "relaxed_positions_of_atoms_that_moved_over_0.15_angstrom": {"O1": [8.57, 8.19, 9.91], "O2": [5.46, 2.74, 1.86], "O3": [7.81, 10.33, 8.85], "O4": [4.15, 1.92, 8.05], "O5": [6.04, 1.04, 4.4], "O6": [6.05, 6.77, 9.29], "O8": [11.1, 1.0, 5.06], "O12": [-0.07, 3.57, 7.63], "O13": [9.64, 10.46, 0.76], "O14": [6.8, 11.0, 0.72], "O15": [0.75, 10.58, 2.34], "O16": [1.68, 1.79, 1.35], "O17": [8.34, 8.17, 1.48], "O19": [5.91, 5.24, 0.78], "O21": [9.43, 5.97, 2.82], "O23": [9.66, 3.74, 9.47], "O24": [7.44, 4.31, 2.95], "O25": [10.24, 3.6, 2.6], "O26": [8.45, 2.67, 4.69], "O27": [3.52, 1.42, 3.58], "O28": [4.09, -0.15, 6.13], "O30": [2.66, 3.88, 2.37], "O31": [4.94, 0.17, 9.81], "O32": [8.09, 2.58, 7.39], "O33": [5.02, 8.78, 1.81], "O34": [8.61, 4.62, 0.45], "O35": [10.67, 4.62, 5.15], "O36": [10.37, 6.89, 7.41], "O37": [-0.14, 9.82, 10.9], "O38": [4.44, 0.16, 1.41], "O41": [2.11, 5.58, 4.78], "O42": [10.65, 8.31, 2.59], "O44": [3.8, 2.36, -0.17], "O46": [-0.1, 10.03, 5.07], "O48": [8.2, 2.11, 1.22], "O49": [1.02, 4.73, 9.67], "O50": [0.73, 5.37, 2.3], "O53": [8.01, 5.26, 7.98], "O54": [11.23, 1.27, 2.85], "O56": [1.49, 2.16, 9.16], "O57": [1.26, 8.02, 5.55], "O58": [0.79, 3.04, 4.37], "O60": [-0.76, 1.71, 11.05], "O61": [-0.04, 3.91, 0.55], "O63": [2.62, 10.87, 8.65], "O64": [1.24, 7.67, 9.94], "O65": [10.62, 6.72, 0.36], "O66": [7.98, 1.54, 9.68], "O67": [1.84, 7.63, 2.86], "O69": [8.09, 5.41, 5.29], "O70": [9.77, 9.7, 6.8], "O71": [5.36, 9.44, 7.99], "O72": [10.31, 1.13, 8.39], "O73": [2.61, 10.04, 3.97], "Ta76": [1.01, 9.14, 3.63], "Ta77": [3.81, 1.9, 1.75], "Ta78": [4.39, -0.12, 4.32], "Ta79": [1.59, 9.61, 9.82], "Ta80": [0.77, 3.33, 2.17], "Ta81": [3.11, 1.38, 9.56], "Ta82": [9.09, 4.33, 4.08], "Ta86": [-0.22, 8.67, 6.67], "Ta87": [9.61, 10.66, 5.24], "Ta88": [9.76, 8.41, 0.29], "Ta92": [-0.1, 3.13, 9.62], "Ta93": [0.8, 4.3, 6.25], "Ta94": [10.24, 5.09, 1.19], "Ta95": [4.59, 11.1, 7.99], "Ta96": [7.94, 3.67, 8.9], "Ta97": [2.51, 5.83, 3.0], "Ta98": [8.63, 6.56, 6.68], "Ta99": [8.64, 0.63, 0.25], "Ta100": [8.63, 0.64, 7.99], "Ta101": [6.85, 8.58, 8.97], "Ta102": [0.56, 0.14, 0.68], "Ta104": [2.11, 6.2, 9.26], "C106": [11.15, 12.93, 4.16]}}, {"charge": "+3", "unpaired_electrons": 1, "carriers": "on or beside the defect", "formation_energy_in_r2scan_ev": -2.73, "correction_included_in_hse06_ev": 0.6, "bonds_of_the_added_C": "O at 1.26, O at 1.26, O at 1.29 Å", "atoms_with_most_spin": [{"atom": "Ta80", "spin": 0.53, "from_the_added_atom_angstrom": 2.6, "bonds": "O at 1.99, O at 2.02, O at 2.06, O at 2.09, O at 2.11, O at 2.19, O at 2.21 Å"}], "unpaired_electrons_tried_in_either_method": [1], "starts": {"HSE06": 1, "r²SCAN": 19}, "largest_force_ev_per_angstrom": 0.035, "relaxed_positions_of_atoms_that_moved_over_0.15_angstrom": {"O1": [8.56, 8.26, 9.95], "O2": [5.46, 2.74, 1.8], "O3": [7.78, 10.4, 8.92], "O4": [4.15, 1.92, 8.06], "O5": [6.07, 1.02, 4.46], "O6": [6.05, 6.81, 9.33], "O8": [11.04, 0.94, 5.01], "O12": [0.01, 3.49, 7.58], "O13": [9.66, 10.48, 0.84], "O14": [6.77, 11.0, 0.74], "O15": [0.77, 10.54, 2.37], "O16": [1.71, 1.73, 1.36], "O17": [8.31, 8.21, 1.51], "O19": [5.99, 5.27, 0.79], "O23": [9.79, 3.84, 9.24], "O24": [7.48, 4.27, 2.87], "O25": [10.27, 3.64, 2.62], "O26": [8.43, 2.7, 4.72], "O27": [3.57, 1.44, 3.59], "O28": [4.11, -0.15, 6.14], "O30": [2.72, 3.86, 2.29], "O31": [4.94, 0.17, 9.82], "O32": [8.01, 2.64, 7.51], "O33": [4.99, 8.77, 1.8], "O35": [10.67, 4.59, 5.13], "O36": [10.32, 6.86, 7.44], "O37": [-0.14, 9.79, 10.95], "O38": [4.4, 0.17, 1.41], "O39": [7.46, 7.88, 7.24], "O41": [2.06, 5.56, 4.74], "O42": [10.62, 8.29, 2.6], "O44": [3.79, 2.35, -0.18], "O46": [-0.15, 10.0, 5.1], "O48": [8.23, 2.05, 1.33], "O49": [1.08, 4.69, 9.67], "O50": [0.76, 5.45, 2.05], "O53": [7.92, 5.29, 8.04], "O54": [11.19, 1.24, 2.81], "O56": [1.51, 2.15, 9.12], "O57": [1.22, 7.99, 5.57], "O58": [0.8, 2.94, 4.36], "O60": [-0.73, 1.66, 11.0], "O61": [-0.09, 3.84, 0.46], "O63": [2.62, 10.85, 8.66], "O65": [10.48, 6.68, 0.35], "O66": [8.03, 1.62, 9.78], "O67": [1.84, 7.65, 2.89], "O68": [8.67, 9.76, 3.95], "O69": [8.05, 5.4, 5.31], "O70": [9.73, 9.66, 6.83], "O71": [5.37, 9.45, 8.0], "O72": [10.29, 1.15, 8.38], "O73": [2.57, 10.05, 4.06], "Ta76": [0.99, 9.13, 3.66], "Ta77": [3.76, 1.94, 1.77], "Ta78": [4.39, -0.14, 4.32], "Ta79": [1.56, 9.58, 9.83], "Ta80": [0.76, 3.37, 2.19], "Ta81": [3.1, 1.37, 9.57], "Ta82": [9.08, 4.36, 4.09], "Ta86": [-0.26, 8.65, 6.69], "Ta87": [9.55, 10.63, 5.28], "Ta88": [9.77, 8.42, 0.34], "Ta90": [6.99, 3.7, 1.27], "Ta92": [-0.1, 3.09, 9.63], "Ta93": [0.82, 4.25, 6.21], "Ta94": [10.25, 4.97, 1.11], "Ta95": [4.57, 11.09, 8.0], "Ta96": [7.98, 3.74, 9.05], "Ta97": [2.46, 5.79, 2.95], "Ta98": [8.59, 6.54, 6.72], "Ta99": [8.64, 0.6, 0.32], "Ta101": [6.85, 8.62, 9.02], "Ta102": [0.59, 0.16, 0.72], "Ta103": [8.87, 7.83, 3.31], "C106": [11.12, 12.87, 4.13]}}, {"charge": "+2", "unpaired_electrons": 0, "carriers": "on or beside the defect", "lowest_of_the_charges_tried_at_fermi_levels": "above 3.08 eV and below 3.55 eV", "formation_energy_in_r2scan_ev": -1.34, "correction_included_in_hse06_ev": 0.28, "bonds_of_the_added_C": "O at 1.24, O at 1.30, Ta at 2.26 Å", "unpaired_electrons_tried_in_either_method": [0, 2], "starts": {"HSE06": 1, "r²SCAN": 33}, "largest_force_ev_per_angstrom": 0.047, "relaxed_positions_of_atoms_that_moved_over_0.15_angstrom": {"O1": [8.45, 8.16, 9.85], "O2": [5.25, 3.16, 1.83], "O8": [9.81, 0.82, 3.67], "O13": [9.63, 10.57, 0.47], "O14": [6.65, 10.81, 1.09], "O15": [0.7, 10.55, 2.32], "O16": [1.73, 1.77, 1.62], "O17": [8.5, 8.35, 1.52], "O22": [1.97, 0.09, 10.68], "O24": [7.42, 4.39, 2.94], "O25": [10.08, 3.59, 2.63], "O27": [3.71, 1.76, 3.78], "O28": [4.24, -0.09, 5.89], "O30": [2.6, 3.99, 2.29], "O31": [4.88, 0.18, 10.05], "O33": [4.79, 8.75, 1.84], "O34": [8.63, 4.48, 0.23], "O37": [-0.13, 9.8, 10.88], "O38": [4.43, 0.28, 1.87], "O41": [2.13, 5.64, 4.72], "O42": [10.68, 8.28, 2.92], "O44": [3.72, 2.34, -0.07], "O48": [7.74, 2.17, 1.27], "O50": [0.61, 5.48, 2.45], "O52": [4.25, 6.38, 2.89], "O54": [10.88, 1.22, 1.85], "O56": [1.77, 2.09, 8.8], "O58": [0.79, 3.22, 4.23], "O61": [-0.08, 4.03, 0.7], "O65": [10.51, 6.75, 0.37], "O67": [1.89, 7.77, 2.85], "O68": [8.5, 9.65, 4.13], "O69": [8.03, 5.44, 5.4], "O70": [9.67, 9.66, 6.79], "O73": [2.62, 10.22, 4.03], "Ta77": [3.68, 2.13, 1.95], "Ta78": [4.53, -0.04, 3.9], "Ta79": [1.55, 9.55, 9.81], "Ta80": [0.68, 3.32, 2.35], "Ta82": [9.04, 4.37, 4.12], "Ta84": [4.95, 9.93, 0.37], "Ta87": [9.47, 10.68, 5.23], "Ta88": [9.72, 8.45, 0.12], "Ta94": [10.23, 5.04, 1.17], "Ta97": [2.43, 5.92, 2.93], "Ta99": [8.41, 0.55, 0.66], "Ta102": [0.55, 0.22, 0.65], "C106": [9.44, 12.15, 2.55]}}, {"charge": "+1", "unpaired_electrons": 1, "carriers": "on or beside the defect", "formation_energy_in_r2scan_ev": 1.74, "correction_included_in_hse06_ev": 0.09, "bonds_of_the_added_C": "O at 1.28, O at 1.35, Ta at 2.11 Å", "atoms_with_most_spin": [{"atom": "C106", "spin": 0.41}, {"atom": "Ta99", "spin": 0.23, "from_the_added_atom_angstrom": 2.1, "bonds": "O at 1.80, O at 1.88, O at 2.03, C at 2.11, O at 2.16 Å"}], "other_minima": [{"uncorrected_energy_over_this_in_hse06_ev": 0.31, "unpaired_electrons": 1}], "unpaired_electrons_tried_in_either_method": [1], "starts": {"HSE06": 2, "r²SCAN": 26}, "largest_force_ev_per_angstrom": 0.035, "relaxed_positions_of_atoms_that_moved_over_0.15_angstrom": {"O1": [8.45, 8.15, 9.85], "O2": [5.15, 3.3, 1.86], "O5": [6.24, 1.01, 4.41], "O8": [9.96, 0.7, 3.7], "O13": [9.66, 10.53, 0.37], "O14": [6.68, 10.81, 1.18], "O15": [0.69, 10.54, 2.33], "O16": [1.71, 1.75, 1.66], "O17": [8.51, 8.35, 1.53], "O22": [1.98, 0.08, 10.69], "O24": [7.41, 4.37, 2.96], "O25": [10.05, 3.57, 2.63], "O27": [3.72, 1.78, 3.8], "O28": [4.25, -0.07, 5.91], "O30": [2.54, 3.99, 2.27], "O31": [4.9, 0.2, 10.08], "O33": [4.8, 8.75, 1.84], "O34": [8.62, 4.49, 0.22], "O36": [10.42, 6.92, 7.48], "O37": [-0.08, 9.75, 10.91], "O38": [4.44, 0.32, 1.89], "O41": [2.12, 5.62, 4.72], "O42": [10.67, 8.28, 2.94], "O44": [3.71, 2.32, -0.04], "O48": [7.56, 2.2, 1.19], "O50": [0.56, 5.49, 2.48], "O52": [4.21, 6.38, 2.88], "O54": [10.82, 1.22, 1.74], "O56": [1.8, 2.1, 8.79], "O58": [0.77, 3.21, 4.22], "O61": [-0.08, 4.07, 0.7], "O62": [6.96, 7.44, 3.64], "O65": [10.52, 6.75, 0.38], "O66": [8.27, 1.49, 10.05], "O67": [1.87, 7.78, 2.87], "O68": [8.47, 9.63, 4.2], "O69": [8.03, 5.41, 5.44], "O70": [9.74, 9.66, 6.85], "O73": [2.62, 10.24, 4.04], "Ta77": [3.65, 2.17, 1.98], "Ta78": [4.54, -0.03, 3.9], "Ta80": [0.61, 3.29, 2.35], "Ta82": [9.02, 4.35, 4.13], "Ta87": [9.46, 10.69, 5.26], "Ta88": [9.71, 8.47, 0.12], "Ta90": [6.82, 3.94, 1.31], "Ta94": [10.21, 5.06, 1.18], "Ta99": [8.44, 0.58, 0.8], "Ta100": [8.52, 0.73, 8.27], "Ta102": [0.53, 0.2, 0.65], "C106": [9.4, 12.1, 2.57]}}, {"charge": "0", "unpaired_electrons": 0, "carriers": "on or beside the defect", "formation_energy_in_r2scan_ev": 4.11, "bonds_of_the_added_C": "O at 1.24, Ta at 2.08, Ta at 2.23 Å", "other_minima": [{"uncorrected_energy_over_this_in_hse06_ev": 0.58, "unpaired_electrons": 2}], "unpaired_electrons_tried_in_either_method": [0, 2], "starts": {"HSE06": 2, "r²SCAN": 34}, "largest_force_ev_per_angstrom": 0.027, "relaxed_positions_of_atoms_that_moved_over_0.15_angstrom": {"O8": [10.94, 1.02, 4.07], "O68": [8.2, 10.98, 3.71], "Ta87": [9.7, 11.06, 5.19], "Ta103": [9.01, 7.73, 3.28], "C106": [8.75, 9.88, 3.77]}}, {"charge": "−1", "unpaired_electrons": 1, "carriers": "on or beside the defect", "lowest_of_the_charges_tried_at_fermi_levels": "above 3.55 eV and below 3.67 eV", "formation_energy_in_r2scan_ev": 6.74, "correction_included_in_hse06_ev": -0.01, "bonds_of_the_added_C": "O at 1.28, Ta at 2.00, Ta at 2.10 Å", "atoms_with_most_spin": [{"atom": "C106", "spin": 0.41}, {"atom": "O68", "spin": 0.21, "from_the_added_atom_angstrom": 1.3, "bonds": "C at 1.28, Ta at 2.06 Å"}, {"atom": "Ta103", "spin": 0.19, "from_the_added_atom_angstrom": 2.0, "bonds": "O at 1.90, O at 1.99, C at 2.00, O at 2.03, O at 2.05, O at 2.17 Å"}], "unpaired_electrons_tried_in_either_method": [1, 3], "starts": {"HSE06": 1, "r²SCAN": 35}, "largest_force_ev_per_angstrom": 0.035, "relaxed_positions_of_atoms_that_moved_over_0.15_angstrom": {"O8": [10.91, 1.02, 4.08], "O17": [8.63, 8.09, 1.38], "O68": [8.15, 11.11, 3.65], "C106": [8.61, 9.92, 3.6]}}, {"charge": "−2", "unpaired_electrons": 0, "carriers": "on or beside the defect", "lowest_of_the_charges_tried_at_fermi_levels": "above 3.67 eV and below 4.56 eV", "formation_energy_in_r2scan_ev": 9.64, "correction_included_in_hse06_ev": 0.08, "bonds_of_the_added_C": "O at 1.36, Ta at 2.01, Ta at 2.08 Å", "other_minima": [{"uncorrected_energy_over_this_in_hse06_ev": 0.11, "unpaired_electrons": 0}], "unpaired_electrons_tried_in_either_method": [0, 2], "starts": {"HSE06": 2, "r²SCAN": 29}, "largest_force_ev_per_angstrom": 0.041, "relaxed_positions_of_atoms_that_moved_over_0.15_angstrom": {"O10": [5.71, 8.91, 10.44], "O14": [6.68, 10.79, 0.55], "O31": [4.72, 0.21, 10.09], "O54": [10.46, 0.87, 1.44], "O66": [8.26, 1.55, 10.06], "O68": [8.17, 10.88, 2.7], "Ta99": [8.5, 0.44, 0.93], "Ta100": [8.46, 0.73, 8.3], "Ta103": [8.96, 8.04, 3.44], "C106": [8.65, 10.08, 3.7]}}, {"charge": "−3", "unpaired_electrons": 1, "carriers": "on or beside the defect", "formation_energy_in_r2scan_ev": 13.45, "correction_included_in_hse06_ev": 0.31, "bonds_of_the_added_C": "O at 1.36, Ta at 1.98, Ta at 2.04 Å", "atoms_with_most_spin": [{"atom": "Ta103", "spin": 0.37, "from_the_added_atom_angstrom": 2.0, "bonds": "O at 1.95, O at 2.02, O at 2.02, O at 2.04, C at 2.04, O at 2.38 Å"}, {"atom": "Ta87", "spin": 0.2, "from_the_added_atom_angstrom": 2.0, "bonds": "O at 1.89, C at 1.98, O at 2.01, O at 2.04, O at 2.07 Å"}], "unpaired_electrons_tried_in_either_method": [1], "starts": {"HSE06": 1, "r²SCAN": 29}, "largest_force_ev_per_angstrom": 0.021, "relaxed_positions_of_atoms_that_moved_over_0.15_angstrom": {"O1": [8.27, 8.05, 9.75], "O2": [5.17, 3.21, 1.41], "O10": [5.66, 8.88, 10.41], "O14": [6.69, 10.78, 0.46], "O31": [4.71, 0.22, 10.1], "O54": [10.43, 0.88, 1.41], "O66": [8.26, 1.55, 10.02], "O68": [8.08, 10.93, 2.65], "Ta99": [8.48, 0.46, 0.88], "Ta100": [8.46, 0.73, 8.27], "Ta103": [8.95, 8.16, 3.5], "C106": [8.58, 10.16, 3.65]}}, {"charge": "−4", "unpaired_electrons": 0, "carriers": "on or beside the defect", "lowest_of_the_charges_tried_at_fermi_levels": "above 4.56 eV", "formation_energy_in_r2scan_ev": 17.07, "correction_included_in_hse06_ev": 0.6, "bonds_of_the_added_C": "Ta at 1.91, Ta at 2.08, Ta at 2.13 Å", "other_minima": [{"uncorrected_energy_over_this_in_hse06_ev": 0.1, "unpaired_electrons": 0}], "unpaired_electrons_tried_in_either_method": [0], "starts": {"HSE06": 2, "r²SCAN": 27}, "largest_force_ev_per_angstrom": 0.049, "relaxed_positions_of_atoms_that_moved_over_0.15_angstrom": {"O1": [8.32, 8.07, 9.77], "O2": [5.31, 2.82, 1.46], "O10": [5.75, 9.06, 10.45], "O13": [9.54, 10.3, 0.18], "O14": [6.7, 10.66, 0.96], "O16": [1.64, 1.76, 2.02], "O18": [6.27, 3.9, 9.63], "O19": [6.18, 5.21, 0.66], "O29": [0.9, 9.29, 8.08], "O30": [2.92, 4.32, 2.15], "O32": [8.05, 2.7, 7.57], "O34": [8.61, 4.1, 0.26], "O36": [10.33, 7.17, 7.64], "O40": [9.71, 7.48, 5.31], "O48": [7.93, 1.82, 1.71], "O54": [10.55, 0.86, 1.41], "O66": [8.08, 1.68, 9.82], "O68": [8.28, 9.38, 5.08], "O70": [10.02, 9.99, 6.85], "Ta87": [9.48, 10.88, 5.06], "Ta90": [7.07, 3.51, 1.43], "Ta96": [8.16, 3.65, 9.25], "Ta99": [8.69, 0.05, 1.4], "Ta100": [8.45, 0.75, 8.22], "Ta103": [8.85, 8.36, 3.52], "C106": [8.85, 10.39, 3.08]}}]}